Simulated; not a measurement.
{"formula": "AlCl3·6H2O", "space_group": "R-3c", "property": "refractive index and optical absorption", "method": {"name": "r²SCAN+rVV10 by independent particles, moved to HSE06's gap, without excitons, local fields, phonons or spin–orbit coupling", "program": "dft", "known_error": "In our tests on three crystals of molecules or rare-gas atoms the refractive index was 6 to 9% too high, partly because their relaxed cells are denser than the measured ones."}, "notes": ["The onsets rest on HSE06's gap, which is too narrow in such crystals, and leave out excitons, which lower a real edge and so take back much of that error, or reverse it. In our two tests, that gap lay 0.3 and 0.4 eV above the measured edge of absorption.", "The remaining notes are on the crystal's structure and ground state.", "In a crystal of molecules, the gap in r²SCAN+rVV10 was typically 35 to 45% narrower than by G₀W₀ in our tests."], "values": {"refractive_index_at_long_wavelengths": 1.56, "electronic_permittivity": 2.42, "refractive_index_at_589_nm": 1.57, "refractive_index_at_589_nm_by_polarisation": {"across c": 1.59, "along c": 1.53}, "birefringence_at_long_wavelengths": 0.064, "birefringence_at_589_nm": 0.066, "abbe_number": 61, "onset_of_direct_absorption_at_1_per_μm_eV": 6.88, "onset_above_band_gap_eV": 0.22, "onset_of_direct_absorption_at_10_per_μm_eV": 7.81, "direct_absorption_at_589_nm_per_μm": 0, "efficiency_of_an_ideal_solar_cell_0.5_μm_thick_by_direct_absorption_percent": 0.0}, "measured": ["The measured refractive index is 1.506, for light polarised along c, for white light, by the immersion method, on grains (Swanson et al., NBS Circular 539, 1957).", "The measured refractive index is 1.56, for light polarised in the basal plane, for white light, by the immersion method, on grains (Swanson et al., NBS Circular 539, 1957).", "An index that is measured with visible or near-infrared light lies above its long-wavelength limit, and the more so the nearer the light is to the gap.", "Measured: refractive index 1.6 (at 589 nm).", "Measured: refractive index 1.56 (chloraluminite, at 589 nm, in the basal plane).", "Measured: refractive index 1.507 (chloraluminite, at 589 nm, along c).", "Measured: refractive index 1.56 (trigonal, at 589 nm).", "Measured: refractive index 1.507 (at 589 nm, along c, 298 K)."], "structure": {"cell": {"a": 11.926, "c": 11.228}, "sites": [["Al", "6b", 0, 0, 0], ["O", "36f", 0.034, 0.1417, 0.0974], ["H", "36f", 0.0052, 0.2027, 0.4089], ["H", "36f", 0.0733, 0.1854, 0.6483], ["Cl", "18e", 0.7273, 0, 0.25]], "relaxed_in": "r²SCAN+rVV10", "starting_structure": "a measured one from the Crystallography Open Database"}, "ground_state": {"method": "r²SCAN+rVV10", "program": "dft", "energy_above_hull_meV_per_atom": 0, "magnetic_order": "none"}, "notes_on_the_results": {"notes": ["Every transition is moved up by 0.95 eV, which makes the least direct gap 6.66 eV, as in HSE06. That is also its band gap.", "The transition across r²SCAN+rVV10's least direct gap, at Γ, is weak: its Kane energy 2|p|²/m is 0.97 eV, as a mean over polarisations (0.00 across c and 2.9 along c). The first transition at that point whose mean Kane energy is 1 eV or more lies 0.75 eV higher.", "Some polarisation reaches 1 per μm at 6.69 eV, and at 7.09 eV all of them do, a spread of 0.39 eV. By axis, it is first reached at 7.09 eV across c and 6.69 eV along c.", "Up to 14 eV, the mean ε₂, smoothed by 0.1 eV, has peaks of 4.2 at 10.4 eV and 3.6 at 11.3 eV."]}, "run_times": {"this_property": ["HSE06 single point with band energies (44 atoms, 3×3×3 k-mesh, bands at 3 k-points): 28 s on 16 vCPUs (AMD EPYC).", "r²SCAN+rVV10 single point with independent-particle optics (44 atoms, 54 k-points, 189 bands, k·p interpolation between the k-points): 25 s on 16 vCPUs (AMD EPYC).", "r²SCAN+rVV10 single point with independent-particle optics (44 atoms, 54 k-points, 1 k-point for the optics, 79 empty bands): 18 s on 16 vCPUs (AMD EPYC).", "Together these used 19 vCPU-minutes."]}}